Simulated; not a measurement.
{"material": "amorphous SiO₂/largely crystalline HfO₂ with an oxide layer of 75% Zr and 25% Ta", "family": "dipole layers between amorphous silica and largely crystalline hafnia", "design": {"dopant": "Zr", "codopant": "Ta", "share": 25}, "added_cations_1e14_per_cm2": {"Ta": 1.81, "Zr": 5.44}, "method": "Learned potentials made this structure. NEP89 quenched the two films, and PET-MAD relaxed them, and then, with every mass set to 25 u, melted the middle of the stack at 5000 K, held it at 3200 K for 4.5 ps, cooled it to 1400 K in 9 ps and then to 100 K, and relaxed it. r²SCAN at 500 eV (PAW, Γ point, dipole correction) then relaxed it for up to 12 steps, towards 0.12 eV/Å. Atoms tagged 0 stayed where the potentials put them, and those tagged 2 moved as one body. The undoped stacks' and crystalline oxides' values were calculated beforehand in the DFT code, with the same PAW files. A threshold shift is the vacuum step of a blank, which is the same stack with a layer of HfO₂, less this stack's.", "check_against_measurements": "This method missed its check: for six elements, differences between mean shifts were 0.32 V off, where 0.25 was allowed and predicting no change gives 0.44. That supports a large change's direction, and not its size. The other quantities are unchecked. No measured shift was compared for Zr.", "limits": "There is no silicon channel, gate metal or fixed charge, and the layer was put at the interface by hand. The potentials have no explicit long-range electrostatics. PET-MAD's energies favour large dipoles more than r²SCAN's do, so it probably exaggerates differences between layers. The slab's free faces can set its gap. The melt's height is fixed by an assumed volume for each oxide, which the added thickness mostly repeats.", "note": "This is one small glass. Its step scatters from glass to glass by 0.6 to 1.2 V, depending on the layer, so only the mean of many is a prediction. A state's shares are as the DFT code divides it among the atoms, and another division would give other shares.", "zero_of_the_shifts": "The blank only adds HfO₂ to HfO₂, which should shift nothing, yet its vacuum step lies 0.26 ± 0.05 V from that of the stack with no layer, for an unknown cause. So the zero of these shifts is unsure by about that much, and those from the blank were mostly more negative than the measured ones. This layer's mean shift is negative from the blank and positive from the stack with no layer, so the calculation doesn't show which way it moves a threshold.", "threshold_shift_of_all_cells_V": {"mean": -0.126, "standard_error": 0.059, "cells": 127, "mean_from_the_stack_with_no_layer": 0.139}, "r2SCAN": {"vacuum_step_hafnia_less_silica_eV": -1.125, "slab_gap_eV": 4.156, "highest_filled_state_shares": {"O": 0.94, "Si": 0.02, "Hf": 0.01, "Zr": 0.03, "Ta": 0.01}, "lowest_empty_state_shares": {"O": 0.32, "Si": 0.01, "Hf": 0.08, "Zr": 0.28, "Ta": 0.31}, "threshold_shift_V": -0.292, "largest_force_left_eV_per_angstrom": 0.113, "dopants": {"Ta": {"effective_coordination_number": 5.24, "oxygen_bond_angstrom": 1.969, "share_of_its_oxygens_on_Si": 0.25, "share_of_its_oxygens_on_Hf": 0.58}, "Zr": {"effective_coordination_number": 5.43, "oxygen_bond_angstrom": 2.082, "share_of_its_oxygens_on_Si": 0.39, "share_of_its_oxygens_on_Hf": 0.36}}, "Si_O_Si_bridges": 43, "oxygens_on_one_Si": 10, "O_O_bonds": 0}, "structure_from_the_learned_potentials": {"cell_angstrom": [10.5, 10.5, 29.0], "elements": "O O O O O O Si O O O O O Si Si O O Si O O Si O O Si Si O O O Si O Si Si O O O O O Si O O O Si O O Si Si Si O Si Si Si Si Si O O Si Si O O O O O Si O O Si O O O O O O O Hf O Hf Hf O Hf Hf Hf O Hf O O O O O O O Hf Hf O Hf Hf O O O O Hf O O O Hf O O O O Hf O O O O O Hf O O O Hf Hf Hf O Hf O O O Hf Hf O O O O O O O O O O Hf Hf O O O Hf O O O Zr Zr Zr O O Ta O O O O Zr O O Zr O O O O Ta Zr O O O", "tags": "1101110100001111010000111111010101100110101000101111100111111001100000012111212122221221212121112122112121121112211121111222212211221222212111221111111111111111111111111", "positions_angstrom": [[1.284, 4.311, 11.094], [3.781, 9.844, 14.053], [5.738, 10.232, 6.126], [2.464, 5.698, 12.874], [8.82, 1.993, 17.274], [4.501, 0.75, 10.495], [6.43, 6.566, 7.355], [6.633, 1.911, 15.283], [1.25, 0.537, 7.239], [0.655, 1.933, 5.119], [3.642, 8.702, 6.564], [6.142, 5.999, 8.876], [5.344, 3.404, 12.433], [4.925, 6.57, 9.857], [10.048, 1.33, 8.924], [5.921, 9.772, 12.295], [0.728, 7.141, 7.756], [2.252, 1.799, 9.31], [9.621, 7.134, 5.209], [8.644, 1.46, 8.094], [10.139, 5.967, 7.513], [3.02, 0.403, 5.446], [2.798, 4.803, 11.606], [0.16, 1.096, 13.434], [6.872, 9.452, 14.888], [7.196, 1.203, 10.944], [0.08, 9.296, 10.934], [5.503, 5.26, 15.041], [0.461, 9.756, 5.014], [6.722, 8.311, 11.796], [0.999, 1.764, 8.276], [3.874, 5.556, 10.582], [2.16, 6.698, 7.103], [1.103, 7.496, 9.363], [6.451, 3.617, 11.232], [4.944, 6.432, 6.64], [1.363, 0.512, 5.623], [7.733, 2.566, 8.915], [2.146, 8.281, 14.673], [7.773, 0.113, 7.868], [3.305, 0.539, 9.404], [8.379, 9.39, 5.697], [9.128, 3.279, 10.973], [7.14, 9.61, 6.754], [4.124, 10.233, 6.504], [3.674, 7.267, 7.275], [5.446, 1.729, 12.751], [10.28, 2.947, 6.104], [1.479, 8.671, 10.465], [9.391, 9.325, 12.034], [2.371, 9.256, 13.354], [7.673, 2.734, 10.531], [9.684, 4.985, 12.816], [0.056, 8.493, 7.16], [9.87, 8.713, 5.707], [5.774, 0.682, 11.473], [1.43, 0.068, 13.271], [2.318, 8.467, 11.917], [3.789, 3.54, 12.023], [1.714, 6.758, 16.775], [0.409, 2.513, 12.69], [9.252, 5.818, 6.157], [8.962, 2.128, 6.642], [5.607, 7.671, 10.82], [10.384, 3.838, 11.902], [9.746, 4.379, 5.513], [3.961, 7.389, 8.87], [6.796, 8.162, 7.418], [7.65, 5.815, 6.562], [4.055, 0.388, 7.997], [0.745, 3.134, 7.419], [2.426, 9.742, 9.712], [5.219, 6.624, 22.456], [8.838, 4.206, 20.129], [5.106, 0.394, 18.636], [8.79, 5.686, 18.71], [5.218, 2.74, 23.929], [6.836, 8.225, 19.861], [3.468, 4.036, 23.559], [1.778, 0.352, 18.531], [1.719, 2.74, 23.932], [6.97, 9.287, 23.557], [10.469, 0.257, 22.171], [6.969, 2.786, 21.975], [8.678, 3.996, 15.746], [5.221, 7.992, 23.927], [5.218, 10.432, 23.981], [1.43, 4.088, 15.526], [3.467, 2.785, 21.974], [1.82, 5.721, 18.548], [3.469, 9.286, 23.557], [8.476, 9.393, 19.971], [6.966, 4.036, 23.559], [0.053, 3.019, 19.778], [0.795, 2.137, 17.993], [1.674, 4.182, 20.073], [3.469, 0.258, 22.168], [8.763, 7.001, 16.068], [8.717, 6.622, 22.457], [10.472, 8.036, 21.971], [1.792, 9.394, 20.023], [8.689, 1.642, 20.132], [10.469, 9.284, 23.558], [1.678, 1.628, 20.336], [3.47, 5.508, 22.17], [6.684, 6.362, 15.097], [5.283, 1.603, 20.335], [1.718, 6.622, 22.455], [10.373, 10.254, 18.792], [10.455, 4.602, 18.143], [5.259, 4.111, 19.944], [8.719, 7.991, 23.928], [8.718, 10.433, 23.986], [7.071, 2.958, 19.894], [3.479, 1.607, 18.442], [6.685, 9.562, 18.075], [10.47, 2.784, 21.977], [8.493, 0.195, 18.263], [10.38, 8.527, 19.938], [3.405, 3.042, 19.845], [10.274, 7.296, 18.33], [5.22, 1.373, 22.457], [3.47, 8.035, 21.972], [1.718, 5.182, 23.982], [5.218, 5.182, 23.984], [5.18, 5.472, 18.493], [1.719, 1.372, 22.459], [8.72, 2.741, 23.932], [6.936, 6.881, 18.238], [3.642, 6.834, 18.473], [8.715, 5.182, 23.985], [6.967, 5.508, 22.17], [1.698, 6.887, 20.245], [6.972, 8.036, 21.972], [1.718, 7.99, 23.926], [6.971, 0.26, 22.169], [1.72, 10.431, 23.985], [3.479, 8.22, 19.885], [10.468, 4.036, 23.561], [4.838, 8.075, 16.329], [5.17, 9.42, 20.114], [8.674, 6.892, 20.322], [8.721, 1.373, 22.46], [10.466, 5.508, 22.171], [5.741, 4.26, 13.734], [9.406, 0.315, 12.729], [5.647, 0.332, 14.502], [2.046, 5.826, 14.822], [0.01, 2.975, 16.277], [4.024, 5.797, 15.146], [1.55, 9.68, 16.745], [7.297, 3.058, 16.576], [7.197, 7.167, 12.776], [0.176, 6.645, 14.74], [6.601, 1.774, 18.173], [9.545, 8.237, 13.211], [8.778, 6.458, 13.924], [8.039, 9.02, 11.159], [3.398, 4.416, 18.261], [0.106, 7.995, 16.296], [10.462, 1.458, 14.989], [3.533, 9.545, 18.18], [5.71, 4.36, 16.43], [5.297, 6.8, 20.313], [3.434, 9.206, 16.113], [7.094, 8.134, 16.374], [8.915, 9.359, 16.803], [7.251, 4.313, 18.276], [4.571, 0.283, 16.261]]}, "structure_after_r2SCAN": {"cell_angstrom": [10.5, 10.5, 29.0], "elements": "O O O O O O Si O O O O O Si Si O O Si O O Si O O Si Si O O O Si O Si Si O O O O O Si O O O Si O O Si Si Si O Si Si Si Si Si O O Si Si O O O O O Si O O Si O O O O O O O Hf O Hf Hf O Hf Hf Hf O Hf O O O O O O O Hf Hf O Hf Hf O O O O Hf O O O Hf O O O O Hf O O O O O Hf O O O Hf Hf Hf O Hf O O O Hf Hf O O O O O O O O O O Hf Hf O O O Hf O O O Zr Zr Zr O O Ta O O O O Zr O O Zr O O O O Ta Zr O O O", "tags": "1101110100001111010000111111010101100110101000101111100111111001100000012111212122221221212121112122112121121112211121111222212211221222212111221111111111111111111111111", "positions_angstrom": [[1.262, 4.035, 11.029], [3.775, 9.631, 13.964], [5.738, 10.232, 6.126], [2.496, 5.456, 12.765], [8.848, 1.632, 17.29], [4.461, 0.552, 10.493], [6.43, 6.566, 7.355], [6.709, 1.572, 15.172], [1.25, 0.537, 7.239], [0.655, 1.933, 5.119], [3.642, 8.702, 6.564], [6.142, 5.999, 8.876], [5.3, 3.157, 12.365], [4.855, 6.451, 9.825], [10.048, 1.329, 8.916], [5.946, 9.578, 12.252], [0.728, 7.141, 7.756], [2.25, 1.757, 9.314], [9.621, 7.134, 5.209], [8.644, 1.46, 8.094], [10.139, 5.967, 7.513], [3.02, 0.403, 5.446], [2.777, 4.574, 11.478], [0.1, 0.775, 13.382], [6.885, 9.116, 14.798], [7.166, 1.016, 10.858], [0.044, 9.241, 10.808], [5.482, 4.919, 15.006], [0.461, 9.756, 5.014], [6.696, 8.09, 11.765], [0.999, 1.764, 8.276], [3.791, 5.356, 10.405], [2.16, 6.698, 7.103], [1.087, 7.4, 9.349], [6.413, 3.433, 11.194], [4.944, 6.432, 6.64], [1.363, 0.512, 5.623], [7.702, 2.529, 8.902], [2.313, 7.902, 14.537], [7.773, 0.113, 7.868], [3.271, 0.47, 9.388], [8.379, 9.39, 5.697], [9.096, 3.032, 10.994], [7.14, 9.61, 6.754], [4.124, 10.233, 6.504], [3.674, 7.267, 7.275], [5.423, 1.504, 12.698], [10.28, 2.947, 6.104], [1.457, 8.596, 10.404], [9.358, 9.087, 11.896], [2.387, 8.982, 13.288], [7.637, 2.565, 10.516], [9.762, 4.659, 12.826], [0.056, 8.493, 7.16], [9.87, 8.713, 5.707], [5.763, 0.482, 11.421], [1.347, -0.284, 13.3], [2.303, 8.299, 11.806], [3.774, 3.317, 11.881], [1.674, 6.327, 16.707], [0.428, 2.154, 12.591], [9.252, 5.818, 6.157], [8.962, 2.128, 6.642], [5.486, 7.454, 10.913], [10.404, 3.52, 11.871], [9.746, 4.379, 5.513], [3.961, 7.389, 8.87], [6.796, 8.162, 7.418], [7.65, 5.815, 6.562], [4.055, 0.388, 7.997], [0.745, 3.134, 7.419], [2.364, 9.681, 9.632], [5.233, 6.073, 22.339], [8.878, 3.689, 20.006], [5.13, -0.092, 18.524], [8.806, 5.208, 18.611], [5.232, 2.189, 23.812], [6.86, 7.73, 19.75], [3.483, 3.485, 23.442], [1.798, -0.124, 18.429], [1.733, 2.19, 23.815], [6.984, 8.736, 23.44], [10.483, -0.293, 22.054], [6.983, 2.236, 21.858], [8.697, 3.648, 15.775], [5.235, 7.442, 23.81], [5.233, 9.882, 23.864], [1.399, 3.734, 15.385], [3.481, 2.235, 21.858], [1.881, 5.21, 18.419], [3.483, 8.736, 23.44], [8.495, 8.897, 19.871], [6.981, 3.486, 23.442], [0.08, 2.517, 19.676], [0.848, 1.681, 17.889], [1.7, 3.672, 19.96], [3.483, -0.292, 22.05], [8.772, 6.676, 15.855], [8.731, 6.072, 22.34], [10.486, 7.486, 21.854], [1.815, 8.885, 19.901], [8.693, 1.119, 20.052], [10.483, 8.733, 23.441], [1.69, 1.112, 20.229], [3.484, 4.958, 22.053], [6.644, 6.027, 15.019], [5.306, 1.078, 20.226], [1.732, 6.072, 22.338], [10.394, 9.786, 18.709], [10.5, 4.164, 18.035], [5.269, 3.591, 19.863], [8.733, 7.441, 23.811], [8.732, 9.882, 23.869], [7.088, 2.46, 19.803], [3.497, 1.12, 18.345], [6.718, 9.113, 17.988], [10.484, 2.233, 21.86], [8.52, -0.242, 18.188], [10.391, 8.045, 19.842], [3.43, 2.538, 19.747], [10.178, 6.875, 18.216], [5.234, 0.822, 22.34], [3.484, 7.485, 21.856], [1.733, 4.631, 23.865], [5.232, 4.632, 23.867], [5.217, 4.975, 18.414], [1.733, 0.822, 22.342], [8.734, 2.191, 23.815], [6.994, 6.433, 18.103], [3.682, 6.348, 18.342], [8.729, 4.632, 23.868], [6.982, 4.958, 22.052], [1.708, 6.372, 20.104], [6.986, 7.486, 21.855], [1.732, 7.44, 23.809], [6.985, -0.29, 22.052], [1.734, 9.881, 23.868], [3.493, 7.72, 19.763], [10.482, 3.486, 23.444], [4.866, 7.692, 16.21], [5.18, 8.899, 19.996], [8.68, 6.372, 20.228], [8.735, 0.823, 22.343], [10.481, 4.958, 22.054], [5.685, 3.963, 13.683], [9.318, 0.02, 12.7], [5.685, 0.023, 14.425], [2.035, 5.484, 14.717], [0.025, 2.627, 16.241], [3.984, 5.396, 15.16], [1.576, 9.265, 16.614], [7.318, 2.663, 16.534], [7.202, 6.957, 12.741], [0.24, 6.442, 14.615], [6.6, 1.327, 18.061], [9.623, 7.902, 12.945], [8.836, 6.208, 13.776], [7.989, 8.772, 11.043], [3.444, 3.913, 18.162], [0.105, 7.636, 16.255], [10.365, 1.159, 14.92], [3.546, 9.072, 18.064], [5.745, 3.985, 16.363], [5.334, 6.275, 20.191], [3.484, 8.828, 15.989], [7.091, 7.753, 16.253], [8.935, 8.993, 16.689], [7.222, 3.876, 18.247], [4.64, -0.105, 16.193]]}, "run_times": ["melt and quench of 2 cells with the learned potential PET-MAD, 64 runs (169 atoms): 3,575 to 5,745 s each on 4 vCPUs (AMD EPYC).", "r²SCAN relaxation, 128 runs (169 atoms): 101 to 1,097 s each on 16 vCPUs (AMD EPYC, Intel Xeon).", "HSE06 single point, 4 runs (169 atoms): 649 to 826 s each on 16 vCPUs (AMD EPYC, Intel Xeon)."]}